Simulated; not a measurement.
{"formula": "Tl4ScBr7", "space_group": "C2/m", "property": "band gap", "method": {"name": "HSE06, without phonons or spin–orbit coupling, but for the values that name the coupling", "program": "dft", "known_error": "In our tests on 150 semiconductors to which it gave 1 to 4 eV, HSE06 missed the measured gap by 0.3 eV on average, and was up to about 1 eV too narrow in ionic ones."}, "notes": ["HSE06's band edges were sought on its k-mesh, at points where the ground state's bands lie at or near their edges, and where its own levels pointed to a narrower gap. So a place that symmetry doesn't fix is usually taken from those bands, and is only rough.", "The change that spin–orbit coupling makes to the gap is from HSE06 made self-consistent with it.", "In our tests on five halides of Tl or Pb, HSE06's gap with the coupling was 0.4 to 1.0 eV narrower than the measured one.", "Coordinates of k are in the reciprocal axes of the conventional cell."], "caution": "The crystal's structure or ground state is in some doubt; see the notes after the results.", "structure": {"cell": {"a": 20.712, "b": 5.284, "c": 7.511, "beta": 105.37}, "sites": [["Tl", "4i", 0.3142, 0, 0.7646], ["Tl", "4i", 0.4216, 0, 0.361], ["Sc", "2a", 0, 0, 0], ["Br", "2b", 0, 0.5, 0], ["Br", "4i", 0.0715, 0, 0.346], ["Br", "4i", 0.1133, 0, 0.9023], ["Br", "4i", 0.2754, 0, 0.3218]], "relaxed_in": "r²SCAN+rVV10", "starting_structure": "a calculated one from the Alexandria database"}, "values": {"band_gap_eV": 3.09, "gap_type": "indirect", "valence_top_at": "near k = (0, 0.44, 0)", "conduction_bottom_at": "Γ", "least_direct_gap_eV": 3.28, "least_direct_gap_at": "zone-boundary point k = (1, 0, 0)", "band_gap_with_spin_orbit_eV": 3.04, "least_direct_gap_with_spin_orbit_eV": 3.24}, "ground_state": {"method": "r²SCAN+rVV10", "program": "dft", "energy_above_hull_meV_per_atom": 50, "band_gap_eV": 2.39, "band_gap_with_spin_orbit_eV": 2.36, "magnetic_order": "none"}, "notes_on_the_results": {"notes": ["The remaining notes are on the crystal's structure and ground state.", "The crystal's strongest bonds, judged by their lengths, formed layers before its relaxation, and now form a three-dimensional network."]}, "run_times": {"this_property": ["HSE06 single point with band energies, 2 runs (12 atoms): 15 s (15 k-points, bands at 2 k-points) and 41 s (30 k-points, bands at 8 k-points) on 16 vCPUs (Intel Xeon).", "HSE06+SOC single point with band energies (12 atoms, 15 k-points, bands at 2 k-points): 1.8 min on 16 vCPUs (Intel Xeon).", "Together these used 44 vCPU-minutes."]}}